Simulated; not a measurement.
{"formula": "Ca3Zn3Te2O12", "space_group": "Ia-3d", "property": "band gap", "method": {"name": "HSE06, without phonons or spin–orbit coupling, but for the values that name the coupling", "program": "dft", "known_error": "In our tests on crystals other than halides to which it gave 4 to 6 eV, HSE06 missed 14 measured band gaps by 0.4 eV on average, nearly always too narrow, and 28 edges of absorption by as much, either way."}, "notes": ["The change that spin–orbit coupling makes to the gap is from HSE06 made self-consistent with it."], "structure": {"cell": {"a": 12.575}, "sites": [["Ca", "24c", 0.125, 0, 0.25], ["Zn", "24d", 0.375, 0, 0.25], ["Te", "16a", 0, 0, 0], ["O", "96h", 0.0268, 0.0499, 0.6429]], "relaxed_in": "r²SCAN", "starting_structure": "a measured one from the Crystallography Open Database"}, "values": {"band_gap_eV": 4.23, "gap_type": "direct", "valence_top_at": "Γ", "conduction_bottom_at": "Γ", "least_direct_gap_eV": 4.23, "band_gap_with_spin_orbit_eV": 4.24, "least_direct_gap_with_spin_orbit_eV": 4.24}, "ground_state": {"method": "r²SCAN", "program": "dft", "energy_above_hull_meV_per_atom": 0, "band_gap_eV": 3.03, "band_gap_with_spin_orbit_eV": 3.03, "magnetic_order": "none"}, "run_times": {"this_property": ["HSE06 single point (80 atoms, 2×2×2 k-mesh): 33 s on 32 vCPUs (AMD EPYC).", "HSE06+SOC single point (80 atoms, 2×2×2 k-mesh): 4.6 min on 32 vCPUs (AMD EPYC).", "Together these used 2.7 vCPU-hours."]}}